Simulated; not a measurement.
{"material": "amorphous Nb₀.₈Hf₀.₂O₂.₀₆N₀.₂₃ on GaN", "family": "amorphous insulators on GaN and silicon carbide", "design": {"channel": "GaN", "host": "Nb", "guest": "Hf", "share": 0.2, "nitrogen": 0.1}, "what": "one periodic stack of amorphous Nb₀.₈Hf₀.₂O₂.₀₆N₀.₂₃ and GaN(0001), with two interfaces", "formula": "Ga120Hf6Nb24H18N128O69", "method": "Quenched from the melt with the learned potential PET-MAD, and partly relaxed in r²SCAN with the channel's inner planes held. The barriers use this stack's line-up, HSE06 edges for the channel, and dielectric-dependent PBE0 edges for the vibrating glass. The channel is two mirrored halves, whose backs are capped with hydrogen and face each other across a gap.", "check_against_measurements": {"summary": "Barriers for holes were compared with 18 photoemission values from three groups, mostly of simple oxides on GaN. A change of insulator within one group's values was 0.63 eV off, against 1.03 eV for predicting no change, but among the metal oxides alone it was hardly better than predicting no change. Barriers for electrons failed the same check (1.6 eV off, no better than no change), and oxynitrides, the interface's own dipole and the other properties are unchecked.", "properties": {"barrier for holes": {"bar": "missed, with an error in a change of 0.63 eV, where 0.5 was allowed and predicting no change gives 1.03", "least_change_taken_as_resolved": "0.65 eV"}}, "failed": {"barrier for electrons": "an error in a change of 1.63 eV, against a bar of 0.50 and 1.60 for predicting no change"}}, "known_limit": "Against 12 measured cases on GaN and SiC, ten of this method's conduction edges were within about 0.8 eV, as often high as low. MgO's was about 3 eV too low, and that of an oxide of Al and Ti 1.5 eV too high. So a change in the barrier for electrons between insulators was no better than predicting none.", "caveats": ["By our own rule, a cell is partly crystallised if its cations' strongest Bragg peak is over half a perfect crystal's. Glassy ones have 0.15 to 0.4 of it, and some lie between.", "The hybrid's gaps of these glasses can miss those of real films by about 2 eV either way. Silica's is 9.9 eV against a measured 8.9 (Afanas'ev and Stesmans, 2000), and MgO's barriers on GaN are 2.3 eV for holes and 0.1 for electrons, against a measured 1.2 and 2.8 (Supardan and colleagues, 2019)."], "quench_ps": 13.8, "partly_crystallised": false, "strongest_bragg_peak_of_the_cations": 0.361, "barriers_ev": {"electrons": 0.312, "holes": 0.819}, "r2scan_gap_at_one_k_point_ev": 2.34, "largest_force_left_ev_angstrom": 0.108, "structure_from_learned_potential": {"lattice_angstrom": [[9.567, 5.524, 0.0], [-9.567, 5.524, 0.0], [0.0, 0.0, 45.794]], "sites_fractional": [["Ga", 0.0061, 0.5057, 0.6101], ["Ga", 0.1763, 0.8391, 0.6148], ["Ga", 0.0077, 0.0103, 0.6136], ["Ga", 0.1667, 0.3412, 0.6094], ["Ga", 0.3367, 0.6683, 0.6152], ["Ga", 0.3375, 0.1764, 0.6134], ["Ga", 0.5035, 0.5028, 0.6101], ["Ga", 0.6745, 0.8372, 0.6117], ["Ga", 0.5058, 0.0037, 0.6134], ["Ga", 0.6738, 0.336, 0.612], ["Ga", 0.8387, 0.6673, 0.6144], ["Ga", 0.8348, 0.1674, 0.6135], ["N", 0.1751, 0.6739, 0.5987], ["N", 0.3396, 0.0091, 0.6001], ["N", 0.1717, 0.1739, 0.5978], ["N", 0.3365, 0.5057, 0.5977], ["N", 0.5038, 0.8347, 0.5994], ["N", 0.5067, 0.3361, 0.5989], ["N", 0.6755, 0.6706, 0.5985], ["N", 0.8396, 0.0034, 0.5987], ["N", 0.6695, 0.1679, 0.5988], ["N", 0.8374, 0.5038, 0.5978], ["N", 0.0066, 0.8391, 0.6018], ["N", 0.9962, 0.3337, 0.5975], ["Ga", 0.1688, 0.6684, 0.5562], ["Ga", 0.3343, 0.0013, 0.5568], ["Ga", 0.1673, 0.1671, 0.5557], ["Ga", 0.3338, 0.5017, 0.5555], ["Ga", 0.4999, 0.8329, 0.5566], ["Ga", 0.5007, 0.333, 0.556], ["Ga", 0.6688, 0.6677, 0.556], ["Ga", 0.8344, 0.0007, 0.5561], ["Ga", 0.667, 0.1664, 0.5562], ["Ga", 0.8335, 0.5007, 0.5557], ["Ga", 0.001, 0.834, 0.5573], ["Ga", 0.9985, 0.3327, 0.5553], ["N", 0.0, 0.5, 0.542], ["N", 0.1667, 0.8333, 0.542], ["N", 0.0, 0.0, 0.542], ["N", 0.1667, 0.3333, 0.542], ["N", 0.3333, 0.6667, 0.542], ["N", 0.3333, 0.1667, 0.542], ["N", 0.5, 0.5, 0.542], ["N", 0.6667, 0.8333, 0.542], ["N", 0.5, 0.0, 0.542], ["N", 0.6667, 0.3333, 0.542], ["N", 0.8333, 0.6667, 0.542], ["N", 0.8333, 0.1667, 0.542], ["Ga", 0.0, 0.5, 0.4993], ["Ga", 0.1667, 0.8333, 0.4993], ["Ga", 0.0, 0.0, 0.4993], ["Ga", 0.1667, 0.3333, 0.4993], ["Ga", 0.3333, 0.6667, 0.4993], ["Ga", 0.3333, 0.1667, 0.4993], ["Ga", 0.5, 0.5, 0.4993], ["Ga", 0.6667, 0.8333, 0.4993], ["Ga", 0.5, 0.0, 0.4993], ["Ga", 0.6667, 0.3333, 0.4993], ["Ga", 0.8333, 0.6667, 0.4993], ["Ga", 0.8333, 0.1667, 0.4993], ["N", 0.1667, 0.6667, 0.4853], ["N", 0.3333, 1.0, 0.4853], ["N", 0.1667, 0.1667, 0.4853], ["N", 0.3333, 0.5, 0.4853], ["N", 0.5, 0.8333, 0.4853], ["N", 0.5, 0.3333, 0.4853], ["N", 0.6667, 0.6667, 0.4853], ["N", 0.8333, 1.0, 0.4853], ["N", 0.6667, 0.1667, 0.4853], ["N", 0.8333, 0.5, 0.4853], ["N", 0.0, 0.8333, 0.4853], ["N", 1.0, 0.3333, 0.4853], ["Ga", 0.1667, 0.6667, 0.4426], ["Ga", 0.3333, 1.0, 0.4426], ["Ga", 0.1667, 0.1667, 0.4426], ["Ga", 0.3333, 0.5, 0.4426], ["Ga", 0.5, 0.8333, 0.4426], ["Ga", 0.5, 0.3333, 0.4426], ["Ga", 0.6667, 0.6667, 0.4426], ["Ga", 0.8333, 1.0, 0.4426], ["Ga", 0.6667, 0.1667, 0.4426], ["Ga", 0.8333, 0.5, 0.4426], ["Ga", 0.0, 0.8333, 0.4426], ["Ga", 1.0, 0.3333, 0.4426], ["N", 0.0, 0.5, 0.4286], ["N", 0.1667, 0.8333, 0.4286], ["N", 0.0, 0.0, 0.4286], ["N", 0.1667, 0.3333, 0.4286], ["N", 0.3333, 0.6667, 0.4286], ["N", 0.3333, 0.1667, 0.4286], ["N", 0.5, 0.5, 0.4286], ["N", 0.6667, 0.8333, 0.4286], ["N", 0.5, 0.0, 0.4286], ["N", 0.6667, 0.3333, 0.4286], ["N", 0.8333, 0.6667, 0.4286], ["N", 0.8333, 0.1667, 0.4286], ["Ga", 0.0, 0.5, 0.3858], ["Ga", 0.1667, 0.8333, 0.3858], ["Ga", 0.0, 0.0, 0.3858], ["Ga", 0.1667, 0.3333, 0.3858], ["Ga", 0.3333, 0.6667, 0.3858], ["Ga", 0.3333, 0.1667, 0.3858], ["Ga", 0.5, 0.5, 0.3858], ["Ga", 0.6667, 0.8333, 0.3858], ["Ga", 0.5, 0.0, 0.3858], ["Ga", 0.6667, 0.3333, 0.3858], ["Ga", 0.8333, 0.6667, 0.3858], ["Ga", 0.8333, 0.1667, 0.3858], ["N", 0.1667, 0.6667, 0.3719], ["N", 0.3333, 1.0, 0.3719], ["N", 0.1667, 0.1667, 0.3719], ["N", 0.3333, 0.5, 0.3719], ["N", 0.5, 0.8333, 0.3719], ["N", 0.5, 0.3333, 0.3719], ["N", 0.6667, 0.6667, 0.3719], ["N", 0.8333, 1.0, 0.3719], ["N", 0.6667, 0.1667, 0.3719], ["N", 0.8333, 0.5, 0.3719], ["N", 0.0, 0.8333, 0.3719], ["N", 1.0, 0.3333, 0.3719], ["H", 0.3333, 1.0, 0.3496], ["H", 0.1667, 0.1667, 0.3496], ["H", 0.3333, 0.5, 0.3496], ["H", 0.5, 0.8333, 0.3496], ["H", 0.6667, 0.6667, 0.3496], ["H", 0.6667, 0.1667, 0.3496], ["H", 0.8333, 0.5, 0.3496], ["H", 0.0, 0.8333, 0.3496], ["H", 1.0, 0.3333, 0.3496], ["Ga", 0.0019, 0.507, 0.9994], ["Ga", 0.1672, 0.8412, 0.0006], ["Ga", 0.9976, 0.0075, 0.9993], ["Ga", 0.1682, 0.3404, 0.0012], ["Ga", 0.3312, 0.6736, 0.0008], ["Ga", 0.3334, 0.1708, 0.0013], ["Ga", 0.4993, 0.505, 0.0015], ["Ga", 0.6674, 0.8429, 0.9979], ["Ga", 0.5004, 0.0043, 0.0005], ["Ga", 0.6652, 0.3396, 0.9992], ["Ga", 0.8357, 0.6742, 0.0004], ["Ga", 0.8371, 0.1756, 0.0], ["N", 0.1646, 0.6737, 0.0147], ["N", 0.334, 0.0042, 0.0149], ["N", 0.1659, 0.1714, 0.0137], ["N", 0.3339, 0.5078, 0.0143], ["N", 0.5005, 0.838, 0.0138], ["N", 0.5006, 0.3381, 0.0151], ["N", 0.6675, 0.6748, 0.0127], ["N", 0.8329, 0.0069, 0.0141], ["N", 0.6679, 0.1734, 0.0129], ["N", 0.8325, 0.5045, 0.0137], ["N", 0.0009, 0.842, 0.0141], ["N", 0.0013, 0.3408, 0.0147], ["Ga", 0.166, 0.6673, 0.0568], ["Ga", 0.3334, 0.0001, 0.057], ["Ga", 0.1662, 0.1667, 0.0566], ["Ga", 0.3333, 0.501, 0.0569], ["Ga", 0.5006, 0.8339, 0.0564], ["Ga", 0.5007, 0.3337, 0.0571], ["Ga", 0.6672, 0.6684, 0.0561], ["Ga", 0.8333, 0.0007, 0.0564], ["Ga", 0.6672, 0.1679, 0.0562], ["Ga", 0.8334, 0.5003, 0.0563], ["Ga", 0.0004, 0.8347, 0.0566], ["Ga", 0.9999, 0.3343, 0.0568], ["N", 0.0, 0.5, 0.0707], ["N", 0.1667, 0.8333, 0.0707], ["N", 0.0, 0.0, 0.0707], ["N", 0.1667, 0.3333, 0.0707], ["N", 0.3333, 0.6667, 0.0707], ["N", 0.3333, 0.1667, 0.0707], ["N", 0.5, 0.5, 0.0707], ["N", 0.6667, 0.8333, 0.0707], ["N", 0.5, 0.0, 0.0707], ["N", 0.6667, 0.3333, 0.0707], ["N", 0.8333, 0.6667, 0.0707], ["N", 0.8333, 0.1667, 0.0707], ["Ga", 0.0, 0.5, 0.1134], ["Ga", 0.1667, 0.8333, 0.1134], ["Ga", 0.0, 0.0, 0.1134], ["Ga", 0.1667, 0.3333, 0.1134], ["Ga", 0.3333, 0.6667, 0.1134], ["Ga", 0.3333, 0.1667, 0.1134], ["Ga", 0.5, 0.5, 0.1134], ["Ga", 0.6667, 0.8333, 0.1134], ["Ga", 0.5, 0.0, 0.1134], ["Ga", 0.6667, 0.3333, 0.1134], ["Ga", 0.8333, 0.6667, 0.1134], ["Ga", 0.8333, 0.1667, 0.1134], ["N", 0.1667, 0.6667, 0.1274], ["N", 0.3333, 1.0, 0.1274], ["N", 0.1667, 0.1667, 0.1274], ["N", 0.3333, 0.5, 0.1274], ["N", 0.5, 0.8333, 0.1274], ["N", 0.5, 0.3333, 0.1274], ["N", 0.6667, 0.6667, 0.1274], ["N", 0.8333, 1.0, 0.1274], ["N", 0.6667, 0.1667, 0.1274], ["N", 0.8333, 0.5, 0.1274], ["N", 0.0, 0.8333, 0.1274], ["N", 1.0, 0.3333, 0.1274], ["Ga", 0.1667, 0.6667, 0.1701], ["Ga", 0.3333, 1.0, 0.1701], ["Ga", 0.1667, 0.1667, 0.1701], ["Ga", 0.3333, 0.5, 0.1701], ["Ga", 0.5, 0.8333, 0.1701], ["Ga", 0.5, 0.3333, 0.1701], ["Ga", 0.6667, 0.6667, 0.1701], ["Ga", 0.8333, 1.0, 0.1701], ["Ga", 0.6667, 0.1667, 0.1701], ["Ga", 0.8333, 0.5, 0.1701], ["Ga", 0.0, 0.8333, 0.1701], ["Ga", 1.0, 0.3333, 0.1701], ["N", 0.0, 0.5, 0.1841], ["N", 0.1667, 0.8333, 0.1841], ["N", 0.0, 0.0, 0.1841], ["N", 0.1667, 0.3333, 0.1841], ["N", 0.3333, 0.6667, 0.1841], ["N", 0.3333, 0.1667, 0.1841], ["N", 0.5, 0.5, 0.1841], ["N", 0.6667, 0.8333, 0.1841], ["N", 0.5, 0.0, 0.1841], ["N", 0.6667, 0.3333, 0.1841], ["N", 0.8333, 0.6667, 0.1841], ["N", 0.8333, 0.1667, 0.1841], ["Ga", 0.0, 0.5, 0.2269], ["Ga", 0.1667, 0.8333, 0.2269], ["Ga", 0.0, 0.0, 0.2269], ["Ga", 0.1667, 0.3333, 0.2269], ["Ga", 0.3333, 0.6667, 0.2269], ["Ga", 0.3333, 0.1667, 0.2269], ["Ga", 0.5, 0.5, 0.2269], ["Ga", 0.6667, 0.8333, 0.2269], ["Ga", 0.5, 0.0, 0.2269], ["Ga", 0.6667, 0.3333, 0.2269], ["Ga", 0.8333, 0.6667, 0.2269], ["Ga", 0.8333, 0.1667, 0.2269], ["N", 0.1667, 0.6667, 0.2408], ["N", 0.3333, 1.0, 0.2408], ["N", 0.1667, 0.1667, 0.2408], ["N", 0.3333, 0.5, 0.2408], ["N", 0.5, 0.8333, 0.2408], ["N", 0.5, 0.3333, 0.2408], ["N", 0.6667, 0.6667, 0.2408], ["N", 0.8333, 1.0, 0.2408], ["N", 0.6667, 0.1667, 0.2408], ["N", 0.8333, 0.5, 0.2408], ["N", 0.0, 0.8333, 0.2408], ["N", 1.0, 0.3333, 0.2408], ["H", 0.3333, 1.0, 0.2631], ["H", 0.1667, 0.1667, 0.2631], ["H", 0.3333, 0.5, 0.2631], ["H", 0.5, 0.8333, 0.2631], ["H", 0.6667, 0.6667, 0.2631], ["H", 0.6667, 0.1667, 0.2631], ["H", 0.8333, 0.5, 0.2631], ["H", 0.0, 0.8333, 0.2631], ["H", 1.0, 0.3333, 0.2631], ["Nb", 0.0159, 0.9758, 0.7276], ["O", 0.9694, 0.4453, 0.6996], ["O", 0.0093, 0.6884, 0.9154], ["O", 0.0422, 0.0707, 0.6528], ["O", 0.6233, 0.8406, 0.8783], ["Nb", 0.1808, 0.2261, 0.6718], ["O", 0.8724, 0.3782, 0.909], ["O", 0.8648, 0.6872, 0.9603], ["O", 0.3795, 0.9612, 0.7705], ["Nb", 0.8401, 0.4814, 0.6747], ["O", 0.4807, 0.4735, 0.9619], ["O", 0.938, 0.337, 0.8495], ["O", 0.3214, 0.0407, 0.8561], ["O", 0.5837, 0.5837, 0.8639], ["Nb", 0.6932, 0.6546, 0.799], ["O", 0.9861, 0.1974, 0.9114], ["O", 0.149, 0.36, 0.6494], ["O", 0.4452, 0.9009, 0.8303], ["O", 0.0993, 0.0811, 0.8511], ["O", 0.6852, 0.832, 0.6528], ["O", 0.7022, 0.1542, 0.7799], ["O", 0.3557, 0.622, 0.8535], ["N", 0.5386, 0.837, 0.6977], ["Nb", 0.5296, 0.674, 0.6723], ["O", 0.8317, 0.8514, 0.9115], ["O", 0.6619, 0.3664, 0.9579], ["O", 0.7128, 0.1167, 0.8417], ["O", 0.5343, 0.4904, 0.8095], ["Nb", 0.5852, 0.3781, 0.8354], ["Nb", 0.2361, 0.8012, 0.7444], ["Nb", 0.7246, 0.6215, 0.7315], ["Nb", 0.3623, 0.0162, 0.9344], ["O", 0.1714, 0.0102, 0.9094], ["Nb", 0.3716, 0.4601, 0.878], ["O", 0.9402, 0.1289, 0.8084], ["Nb", 0.2491, 0.1288, 0.8759], ["O", 0.6771, 0.8835, 0.959], ["O", 0.0024, 0.0148, 0.7659], ["Hf", 0.508, 0.7282, 0.7379], ["N", 0.081, 0.6318, 0.8313], ["Hf", 0.0007, 0.858, 0.9342], ["O", 0.8162, 0.1339, 0.6531], ["Hf", 0.5747, 0.0508, 0.7458], ["O", 0.1712, 0.8644, 0.9591], ["O", 0.849, 0.6328, 0.6544], ["Hf", 0.8113, 0.0229, 0.9321], ["O", 0.5052, 0.5242, 0.6493], ["Nb", 0.1368, 0.4938, 0.8403], ["N", 0.5637, 0.6087, 0.7084], ["Nb", 0.1795, 0.6738, 0.933], ["Nb", 0.8296, 0.2108, 0.8105], ["O", 0.2081, 0.6927, 0.7047], ["N", 0.3413, 0.6657, 0.6584], ["O", 0.211, 0.4061, 0.6994], ["O", 0.1624, 0.5204, 0.9122], ["Nb", 0.0258, 0.0075, 0.8095], ["Nb", 0.473, 0.3322, 0.9393], ["O", 0.3917, 0.9509, 0.716], ["Nb", 0.5199, 0.7961, 0.8446], ["O", 0.9751, 0.9961, 0.9587], ["O", 0.3267, 0.2238, 0.653], ["Hf", 0.8414, 0.5153, 0.9347], ["Nb", 0.7265, 0.0154, 0.6846], ["O", 0.6304, 0.7812, 0.8166], ["O", 0.6903, 0.1288, 0.7098], ["O", 0.8127, 0.6125, 0.7705], ["O", 0.1896, 0.3767, 0.8675], ["O", 0.6663, 0.3193, 0.8683], ["N", 0.3543, 0.1746, 0.9603], ["O", 0.1545, 0.1414, 0.7095], ["O", 0.9057, 0.4027, 0.7945], ["N", 0.532, 0.2288, 0.8126], ["O", 0.7109, 0.0926, 0.9037], ["N", 0.0052, 0.5112, 0.958], ["O", 0.7113, 0.3389, 0.6522], ["O", 0.5169, 0.989, 0.6539], ["O", 0.1702, 0.4446, 0.8074], ["O", 0.1305, 0.8978, 0.7306], ["O", 0.1956, 0.0167, 0.8034], ["O", 0.6196, 0.9126, 0.755], ["Nb", 0.1464, 0.5119, 0.6821], ["O", 0.8632, 0.1919, 0.9595], ["O", 0.6851, 0.5443, 0.9141], ["Nb", 0.6498, 0.6837, 0.899], ["O", 0.4637, 0.6011, 0.9099], ["O", 0.8662, 0.01, 0.7057], ["O", 0.3283, 0.6995, 0.7531], ["O", 0.1578, 0.3497, 0.9611], ["Hf", 0.3805, 0.0274, 0.813], ["Nb", 0.3683, 0.8556, 0.678], ["O", 0.0919, 0.7044, 0.7712], ["O", 0.8668, 0.7841, 0.7176], ["O", 0.7431, 0.4813, 0.71], ["Nb", 0.7768, 0.2427, 0.8782], ["O", 0.4008, 0.3186, 0.8563], ["O", 0.2306, 0.8555, 0.6537], ["O", 0.7768, 0.539, 0.8237], ["O", 0.4855, 0.0128, 0.9603], ["N", 0.6232, 0.6676, 0.7628], ["O", 0.0178, 0.5189, 0.6501], ["Nb", 0.9536, 0.5852, 0.8013], ["O", 0.3055, 0.8452, 0.913], ["Nb", 0.0326, 0.3496, 0.9351], ["O", 0.3029, 0.6887, 0.9616], ["O", 0.8953, 0.8253, 0.8135], ["O", 0.4608, 0.1701, 0.9104], ["O", 0.3365, 0.3206, 0.9078]]}, "structure_after_r2scan": {"lattice_angstrom": [[9.567, 5.524, 0.0], [-9.567, 5.524, 0.0], [0.0, 0.0, 45.794]], "sites_fractional": [["Ga", 0.0037, 0.5007, 0.61], ["Ga", 0.1744, 0.8341, 0.6148], ["Ga", 0.0048, 0.0045, 0.6131], ["Ga", 0.1644, 0.3354, 0.6097], ["Ga", 0.3339, 0.6622, 0.6151], ["Ga", 0.3355, 0.1722, 0.6134], ["Ga", 0.5023, 0.4989, 0.6096], ["Ga", 0.6719, 0.8323, 0.6119], ["Ga", 0.5037, 0.9976, 0.6142], ["Ga", 0.6711, 0.3307, 0.6114], ["Ga", 0.8367, 0.6621, 0.6145], ["Ga", 0.8323, 0.1621, 0.614], ["N", 0.1728, 0.6691, 0.5987], ["N", 0.3383, 0.0048, 0.6004], ["N", 0.1697, 0.1692, 0.5978], ["N", 0.3338, 0.5001, 0.5976], ["N", 0.5014, 0.8296, 0.5994], ["N", 0.5044, 0.3317, 0.5986], ["N", 0.6746, 0.6671, 0.5984], ["N", 0.8372, 0.999, 0.5987], ["N", 0.667, 0.162, 0.5988], ["N", 0.8355, 0.4993, 0.5977], ["N", 0.0048, 0.834, 0.6016], ["N", 0.9942, 0.3288, 0.5977], ["Ga", 0.1686, 0.6678, 0.5562], ["Ga", 0.3344, 0.0009, 0.557], ["Ga", 0.1672, 0.1667, 0.5557], ["Ga", 0.3332, 0.5011, 0.5555], ["Ga", 0.4996, 0.8325, 0.5567], ["Ga", 0.5003, 0.3324, 0.5558], ["Ga", 0.6689, 0.6676, 0.5559], ["Ga", 0.834, 0.0003, 0.5562], ["Ga", 0.6666, 0.1654, 0.5563], ["Ga", 0.8333, 0.5004, 0.5556], ["Ga", 0.0007, 0.8332, 0.5573], ["Ga", 0.9982, 0.332, 0.5555], ["N", 0.0, 0.5, 0.542], ["N", 0.1667, 0.8333, 0.542], ["N", 0.0, 0.0, 0.542], ["N", 0.1667, 0.3333, 0.542], ["N", 0.3333, 0.6667, 0.542], ["N", 0.3333, 0.1667, 0.542], ["N", 0.5, 0.5, 0.542], ["N", 0.6667, 0.8333, 0.542], ["N", 0.5, 0.0, 0.542], ["N", 0.6667, 0.3333, 0.542], ["N", 0.8333, 0.6667, 0.542], ["N", 0.8333, 0.1667, 0.542], ["Ga", 0.0, 0.5, 0.4993], ["Ga", 0.1667, 0.8333, 0.4993], ["Ga", 0.0, 0.0, 0.4993], ["Ga", 0.1667, 0.3333, 0.4993], ["Ga", 0.3333, 0.6667, 0.4993], ["Ga", 0.3333, 0.1667, 0.4993], ["Ga", 0.5, 0.5, 0.4993], ["Ga", 0.6667, 0.8333, 0.4993], ["Ga", 0.5, 0.0, 0.4993], ["Ga", 0.6667, 0.3333, 0.4993], ["Ga", 0.8333, 0.6667, 0.4993], ["Ga", 0.8333, 0.1667, 0.4993], ["N", 0.1667, 0.6667, 0.4853], ["N", 0.3333, 1.0, 0.4853], ["N", 0.1667, 0.1667, 0.4853], ["N", 0.3333, 0.5, 0.4853], ["N", 0.5, 0.8333, 0.4853], ["N", 0.5, 0.3333, 0.4853], ["N", 0.6667, 0.6667, 0.4853], ["N", 0.8333, 1.0, 0.4853], ["N", 0.6667, 0.1667, 0.4853], ["N", 0.8333, 0.5, 0.4853], ["N", 0.0, 0.8333, 0.4853], ["N", 1.0, 0.3333, 0.4853], ["Ga", 0.1667, 0.6667, 0.4426], ["Ga", 0.3333, 1.0, 0.4426], ["Ga", 0.1667, 0.1667, 0.4426], ["Ga", 0.3333, 0.5, 0.4426], ["Ga", 0.5, 0.8333, 0.4426], ["Ga", 0.5, 0.3333, 0.4426], ["Ga", 0.6667, 0.6667, 0.4426], ["Ga", 0.8333, 1.0, 0.4426], ["Ga", 0.6667, 0.1667, 0.4426], ["Ga", 0.8333, 0.5, 0.4426], ["Ga", 0.0, 0.8333, 0.4426], ["Ga", 1.0, 0.3333, 0.4426], ["N", 0.0, 0.5, 0.4286], ["N", 0.1667, 0.8333, 0.4286], ["N", 0.0, 0.0, 0.4286], ["N", 0.1667, 0.3333, 0.4286], ["N", 0.3333, 0.6667, 0.4286], ["N", 0.3333, 0.1667, 0.4286], ["N", 0.5, 0.5, 0.4286], ["N", 0.6667, 0.8333, 0.4286], ["N", 0.5, 0.0, 0.4286], ["N", 0.6667, 0.3333, 0.4286], ["N", 0.8333, 0.6667, 0.4286], ["N", 0.8333, 0.1667, 0.4286], ["Ga", 0.0, 0.5, 0.3858], ["Ga", 0.1667, 0.8333, 0.3858], ["Ga", 0.0, 0.0, 0.3858], ["Ga", 0.1667, 0.3333, 0.3858], ["Ga", 0.3333, 0.6667, 0.3858], ["Ga", 0.3333, 0.1667, 0.3858], ["Ga", 0.5, 0.5, 0.3858], ["Ga", 0.6667, 0.8333, 0.3858], ["Ga", 0.5, 0.0, 0.3858], ["Ga", 0.6667, 0.3333, 0.3858], ["Ga", 0.8333, 0.6667, 0.3858], ["Ga", 0.8333, 0.1667, 0.3858], ["N", 0.1667, 0.6667, 0.3719], ["N", 0.3333, 1.0, 0.3719], ["N", 0.1667, 0.1667, 0.3719], ["N", 0.3333, 0.5, 0.3719], ["N", 0.5, 0.8333, 0.3719], ["N", 0.5, 0.3333, 0.3719], ["N", 0.6667, 0.6667, 0.3719], ["N", 0.8333, 1.0, 0.3719], ["N", 0.6667, 0.1667, 0.3719], ["N", 0.8333, 0.5, 0.3719], ["N", 0.0, 0.8333, 0.3719], ["N", 1.0, 0.3333, 0.3719], ["H", 0.3333, 1.0, 0.3496], ["H", 0.1667, 0.1667, 0.3496], ["H", 0.3333, 0.5, 0.3496], ["H", 0.5, 0.8333, 0.3496], ["H", 0.6667, 0.6667, 0.3496], ["H", 0.6667, 0.1667, 0.3496], ["H", 0.8333, 0.5, 0.3496], ["H", 0.0, 0.8333, 0.3496], ["H", 1.0, 0.3333, 0.3496], ["Ga", 0.9986, 0.5003, 0.9992], ["Ga", 0.1642, 0.8352, 0.0005], ["Ga", 0.9944, 0.0007, 0.9991], ["Ga", 0.1652, 0.3348, 0.0008], ["Ga", 0.3283, 0.6682, 0.0004], ["Ga", 0.3301, 0.1645, 0.0014], ["Ga", 0.4962, 0.4985, 0.001], ["Ga", 0.6635, 0.8361, 0.9983], ["Ga", 0.4969, 0.9986, 0.0006], ["Ga", 0.6625, 0.3341, 0.9996], ["Ga", 0.8325, 0.6674, 0.0002], ["Ga", 0.8339, 0.1692, 1.0], ["N", 0.1618, 0.668, 0.0144], ["N", 0.331, 0.9984, 0.015], ["N", 0.1627, 0.1659, 0.0135], ["N", 0.3312, 0.5025, 0.0139], ["N", 0.497, 0.8325, 0.0139], ["N", 0.4976, 0.3324, 0.0151], ["N", 0.6645, 0.6684, 0.0127], ["N", 0.8302, 0.0012, 0.014], ["N", 0.6651, 0.1677, 0.0128], ["N", 0.8304, 0.4991, 0.0138], ["N", 0.998, 0.8362, 0.0139], ["N", 0.9986, 0.3348, 0.0145], ["Ga", 0.1656, 0.6667, 0.0567], ["Ga", 0.333, 0.9995, 0.0571], ["Ga", 0.1657, 0.1662, 0.0565], ["Ga", 0.333, 0.5005, 0.0567], ["Ga", 0.4999, 0.8331, 0.0564], ["Ga", 0.5002, 0.3332, 0.0571], ["Ga", 0.6667, 0.6675, 0.056], ["Ga", 0.8331, 0.0001, 0.0563], ["Ga", 0.6668, 0.1671, 0.0562], ["Ga", 0.8332, 0.4998, 0.0563], ["Ga", 0.0, 0.8341, 0.0565], ["Ga", 0.9996, 0.3338, 0.0567], ["N", 0.0, 0.5, 0.0707], ["N", 0.1667, 0.8333, 0.0707], ["N", 0.0, 0.0, 0.0707], ["N", 0.1667, 0.3333, 0.0707], ["N", 0.3333, 0.6667, 0.0707], ["N", 0.3333, 0.1667, 0.0707], ["N", 0.5, 0.5, 0.0707], ["N", 0.6667, 0.8333, 0.0707], ["N", 0.5, 0.0, 0.0707], ["N", 0.6667, 0.3333, 0.0707], ["N", 0.8333, 0.6667, 0.0707], ["N", 0.8333, 0.1667, 0.0707], ["Ga", 0.0, 0.5, 0.1134], ["Ga", 0.1667, 0.8333, 0.1134], ["Ga", 0.0, 0.0, 0.1134], ["Ga", 0.1667, 0.3333, 0.1134], ["Ga", 0.3333, 0.6667, 0.1134], ["Ga", 0.3333, 0.1667, 0.1134], ["Ga", 0.5, 0.5, 0.1134], ["Ga", 0.6667, 0.8333, 0.1134], ["Ga", 0.5, 0.0, 0.1134], ["Ga", 0.6667, 0.3333, 0.1134], ["Ga", 0.8333, 0.6667, 0.1134], ["Ga", 0.8333, 0.1667, 0.1134], ["N", 0.1667, 0.6667, 0.1274], ["N", 0.3333, 1.0, 0.1274], ["N", 0.1667, 0.1667, 0.1274], ["N", 0.3333, 0.5, 0.1274], ["N", 0.5, 0.8333, 0.1274], ["N", 0.5, 0.3333, 0.1274], ["N", 0.6667, 0.6667, 0.1274], ["N", 0.8333, 1.0, 0.1274], ["N", 0.6667, 0.1667, 0.1274], ["N", 0.8333, 0.5, 0.1274], ["N", 0.0, 0.8333, 0.1274], ["N", 1.0, 0.3333, 0.1274], ["Ga", 0.1667, 0.6667, 0.1701], ["Ga", 0.3333, 1.0, 0.1701], ["Ga", 0.1667, 0.1667, 0.1701], ["Ga", 0.3333, 0.5, 0.1701], ["Ga", 0.5, 0.8333, 0.1701], ["Ga", 0.5, 0.3333, 0.1701], ["Ga", 0.6667, 0.6667, 0.1701], ["Ga", 0.8333, 1.0, 0.1701], ["Ga", 0.6667, 0.1667, 0.1701], ["Ga", 0.8333, 0.5, 0.1701], ["Ga", 0.0, 0.8333, 0.1701], ["Ga", 1.0, 0.3333, 0.1701], ["N", 0.0, 0.5, 0.1841], ["N", 0.1667, 0.8333, 0.1841], ["N", 0.0, 0.0, 0.1841], ["N", 0.1667, 0.3333, 0.1841], ["N", 0.3333, 0.6667, 0.1841], ["N", 0.3333, 0.1667, 0.1841], ["N", 0.5, 0.5, 0.1841], ["N", 0.6667, 0.8333, 0.1841], ["N", 0.5, 0.0, 0.1841], ["N", 0.6667, 0.3333, 0.1841], ["N", 0.8333, 0.6667, 0.1841], ["N", 0.8333, 0.1667, 0.1841], ["Ga", 0.0, 0.5, 0.2269], ["Ga", 0.1667, 0.8333, 0.2269], ["Ga", 0.0, 0.0, 0.2269], ["Ga", 0.1667, 0.3333, 0.2269], ["Ga", 0.3333, 0.6667, 0.2269], ["Ga", 0.3333, 0.1667, 0.2269], ["Ga", 0.5, 0.5, 0.2269], ["Ga", 0.6667, 0.8333, 0.2269], ["Ga", 0.5, 0.0, 0.2269], ["Ga", 0.6667, 0.3333, 0.2269], ["Ga", 0.8333, 0.6667, 0.2269], ["Ga", 0.8333, 0.1667, 0.2269], ["N", 0.1667, 0.6667, 0.2408], ["N", 0.3333, 1.0, 0.2408], ["N", 0.1667, 0.1667, 0.2408], ["N", 0.3333, 0.5, 0.2408], ["N", 0.5, 0.8333, 0.2408], ["N", 0.5, 0.3333, 0.2408], ["N", 0.6667, 0.6667, 0.2408], ["N", 0.8333, 1.0, 0.2408], ["N", 0.6667, 0.1667, 0.2408], ["N", 0.8333, 0.5, 0.2408], ["N", 0.0, 0.8333, 0.2408], ["N", 1.0, 0.3333, 0.2408], ["H", 0.3333, 1.0, 0.2631], ["H", 0.1667, 0.1667, 0.2631], ["H", 0.3333, 0.5, 0.2631], ["H", 0.5, 0.8333, 0.2631], ["H", 0.6667, 0.6667, 0.2631], ["H", 0.6667, 0.1667, 0.2631], ["H", 0.8333, 0.5, 0.2631], ["H", 0.0, 0.8333, 0.2631], ["H", 1.0, 0.3333, 0.2631], ["Nb", 0.0029, 0.9474, 0.726], ["O", 0.9576, 0.4244, 0.699], ["O", 0.0002, 0.67, 0.9153], ["O", 0.0353, 0.0566, 0.6525], ["O", 0.6093, 0.8114, 0.8776], ["Nb", 0.1732, 0.209, 0.6723], ["O", 0.8584, 0.3548, 0.9092], ["O", 0.8577, 0.6701, 0.9602], ["O", 0.3626, 0.9289, 0.7707], ["Nb", 0.8334, 0.4681, 0.6739], ["O", 0.476, 0.4581, 0.9618], ["O", 0.9263, 0.3038, 0.8496], ["O", 0.2995, 0.0092, 0.8561], ["O", 0.5675, 0.5545, 0.8645], ["Nb", 0.6714, 0.6149, 0.7984], ["O", 0.9748, 0.1799, 0.9107], ["O", 0.1412, 0.3445, 0.6496], ["O", 0.4276, 0.8668, 0.83], ["O", 0.0746, 0.0427, 0.85], ["O", 0.6781, 0.8229, 0.6528], ["O", 0.6849, 0.1204, 0.7799], ["O", 0.3386, 0.591, 0.8537], ["N", 0.5284, 0.8185, 0.6987], ["Nb", 0.5217, 0.6617, 0.6724], ["O", 0.8208, 0.8307, 0.9117], ["O", 0.6569, 0.3517, 0.9585], ["O", 0.6986, 0.0858, 0.8419], ["O", 0.5133, 0.4536, 0.8106], ["Nb", 0.5677, 0.3413, 0.8356], ["Nb", 0.2205, 0.7734, 0.7447], ["Nb", 0.7056, 0.5902, 0.731], ["Nb", 0.3531, 0.9992, 0.9343], ["O", 0.1624, 0.992, 0.9096], ["Nb", 0.3592, 0.4331, 0.8785], ["O", 0.9204, 0.0913, 0.8073], ["Nb", 0.2261, 0.1001, 0.8743], ["O", 0.6683, 0.8668, 0.9591], ["O", 0.9898, 0.9819, 0.7645], ["Hf", 0.4891, 0.6956, 0.7384], ["N", 0.0654, 0.597, 0.8303], ["Hf", 0.9915, 0.8392, 0.9341], ["O", 0.8088, 0.1224, 0.6534], ["Hf", 0.5599, 0.0167, 0.7456], ["O", 0.163, 0.848, 0.9591], ["O", 0.8455, 0.6225, 0.6542], ["Hf", 0.8044, 0.0037, 0.9325], ["O", 0.5062, 0.5181, 0.6485], ["Nb", 0.124, 0.4606, 0.8399], ["N", 0.5481, 0.5848, 0.7077], ["Nb", 0.1709, 0.6569, 0.9327], ["Nb", 0.8124, 0.1764, 0.8102], ["O", 0.1973, 0.6718, 0.7037], ["N", 0.3341, 0.6507, 0.658], ["O", 0.1978, 0.3835, 0.6999], ["O", 0.1507, 0.5025, 0.9115], ["Nb", 0.0051, 0.9697, 0.808], ["Nb", 0.4653, 0.3141, 0.9394], ["O", 0.3771, 0.9276, 0.7164], ["Nb", 0.5042, 0.7638, 0.844], ["O", 0.9679, 0.9797, 0.9585], ["O", 0.321, 0.2125, 0.6531], ["Hf", 0.8317, 0.4959, 0.9342], ["Nb", 0.7176, 0.9974, 0.6841], ["O", 0.6126, 0.7451, 0.8161], ["O", 0.6807, 0.1049, 0.7107], ["O", 0.7912, 0.5767, 0.7694], ["O", 0.1772, 0.342, 0.8672], ["O", 0.6553, 0.2871, 0.8675], ["N", 0.3446, 0.1579, 0.9604], ["O", 0.1445, 0.1164, 0.709], ["O", 0.8886, 0.3687, 0.7945], ["N", 0.513, 0.1931, 0.8124], ["O", 0.6998, 0.0648, 0.9037], ["N", 0.9975, 0.4951, 0.9577], ["O", 0.704, 0.3275, 0.6513], ["O", 0.5103, 0.9722, 0.6545], ["O", 0.159, 0.4133, 0.807], ["O", 0.1121, 0.8639, 0.7283], ["O", 0.1751, 0.978, 0.8034], ["O", 0.6012, 0.8768, 0.7564], ["Nb", 0.1348, 0.4907, 0.6821], ["O", 0.8551, 0.176, 0.9594], ["O", 0.6765, 0.5239, 0.9135], ["Nb", 0.637, 0.662, 0.899], ["O", 0.4524, 0.5786, 0.9102], ["O", 0.8568, 0.9871, 0.7042], ["O", 0.3073, 0.6667, 0.7524], ["O", 0.1489, 0.3347, 0.9607], ["Hf", 0.3612, 0.992, 0.8132], ["Nb", 0.3584, 0.8371, 0.6782], ["O", 0.075, 0.6768, 0.7711], ["O", 0.8455, 0.7566, 0.718], ["O", 0.7299, 0.4577, 0.7084], ["Nb", 0.7688, 0.2152, 0.8783], ["O", 0.3847, 0.2861, 0.8571], ["O", 0.2243, 0.8425, 0.6537], ["O", 0.7573, 0.5026, 0.8228], ["O", 0.4737, 0.9933, 0.9605], ["N", 0.595, 0.6218, 0.7627], ["O", 0.0122, 0.5072, 0.6499], ["Nb", 0.936, 0.5516, 0.8009], ["O", 0.2956, 0.8291, 0.9127], ["Nb", 0.022, 0.332, 0.9348], ["O", 0.2952, 0.6722, 0.9611], ["O", 0.877, 0.7868, 0.8117], ["O", 0.4595, 0.1564, 0.9117], ["O", 0.3267, 0.301, 0.9087]]}, "definitions": "The barrier for holes is the channel's valence edge less the insulator's, and that for electrons is the insulator's conduction edge less the channel's. By our own rule, the glass's valence edge passes over one filled level for every 20 anions, which in oxides usually puts it 0.2 to 0.7 eV under the highest, and with nitrogen can put it further. Its conduction edge passes over up to as many empty levels that are spread over fewer than ten atoms.", "run_times": ["r²SCAN and HSE06 on the channel's crystal (4 atoms): 11 s on 16 vCPUs (Intel Xeon).", "melt, quench and vibrations of the glass with PET-MAD, 6 runs (99 atoms): 2,273 to 2,550 s each on 4 vCPUs (AMD EPYC).", "r²SCAN relaxation of the glass in the DFT code, 6 runs (99 atoms): 196 to 606 s each on 16 vCPUs (AMD EPYC, Intel Xeon).", "levels of the glass in the DFT code, once with HSE06 and twice with dielectric-dependent PBE0, 6 runs (99 atoms): 346 to 867 s each on 16 vCPUs (AMD EPYC, Intel Xeon).", "melt and quench of the insulator on the channel with PET-MAD, 10 runs (275 atoms): 604 to 2,128 s each on 16 vCPUs (AMD EPYC, Intel Xeon).", "r²SCAN relaxation of the stack in the DFT code, 10 runs (365 atoms): 422 to 1,528 s each on 16 vCPUs (AMD EPYC, Intel Xeon)."]}